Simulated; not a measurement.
{"formula": "La2Pt3AgAl4", "space_group": "P-4m2", "property": "relaxed structure and formation energy", "method": {"name": "r²SCAN", "program": "dft", "known_error": "On alloys and other crystals with few anions or none in our tests, it missed measured formation enthalpies by 0.05 eV per atom and volumes by 1.5% on average. Its competing phases and elements may have used any of our builds. Put on one zero, their energies agreed within 0.13 meV per atom in nine of ten, but about one magnetic run in fifty ended in another state."}, "notes": ["A learned potential took the relaxation's first steps, and DFT finished it. No distortion of lower symmetry was looked for, except any that an order of spins or orbitals brings, so the crystal may be unstable against one.", "The values with spin–orbit coupling rest on a further run, with no atom moved. All the others leave it out.", "The hull is built from a list of measured and predicted phases of these elements, in the same method. Most of those were relaxed by a learned potential and then loosely by DFT, which in a few left the potential's cell as it was.", "In our tests the cohesive energies of 22 transition metals missed by 0.4 eV per atom on average, and a compound carries its elements' errors in proportion.", "The states at the Fermi level are averaged over about 0.1 eV.", "A label such as Pt1 counts that element's sites, in the structure's order.", "The formation energy is relative to double hcp La, fcc Pt, fcc Ag and fcc Al.", "Our list of phases has no other structure of this formula, so none was compared."], "structure": {"cell": {"a": 4.378, "c": 10.386}, "sites": [["La", "2g", 0, 0.5, 0.2546], ["Pt", "1a", 0, 0, 0], ["Pt", "2g", 0, 0.5, 0.6289], ["Ag", "1b", 0.5, 0.5, 0], ["Al", "1c", 0.5, 0.5, 0.5], ["Al", "1d", 0, 0, 0.5], ["Al", "2g", 0, 0.5, 0.8696]], "relaxed_in": "r²SCAN", "before_relaxation": {"source": "a calculated one from the Alexandria database", "space_group": "P-4m2", "cell": {"a": 4.358, "c": 10.589}, "sites": [["La", "2g", 0, 0.5, 0.2577], ["Pt", "1a", 0, 0, 0], ["Pt", "2g", 0, 0.5, 0.6298], ["Ag", "1b", 0.5, 0.5, 0], ["Al", "1c", 0.5, 0.5, 0.5], ["Al", "1d", 0, 0, 0.5], ["Al", "2g", 0, 0.5, 0.868]]}}, "values": {"formation_energy_eV_per_atom": -1.009, "energy_above_hull_meV_per_atom": 22, "cohesive_energy_eV_per_atom": 5.22, "band_gap_eV": 0.0, "states_at_fermi_level_per_eV_per_atom": 0.68, "unenhanced_sommerfeld_coefficient_mJ_per_K2_per_mol_of_atoms": 1.61, "density_g_per_cm3": 9.0, "volume_Å3_per_atom": 19.9, "magnetic_order": "none", "formation_energy_with_spin_orbit_eV_per_atom": -1.005, "band_gap_with_spin_orbit_eV": 0.0, "states_at_fermi_level_with_spin_orbit_per_eV_per_atom": 0.63, "dimensions_of_bonding": 3, "is_polar": false, "nearest_neighbours_Å": {"Pt–Al": 2.5, "Ag–Al": 2.57, "La–Pt": 3.32}, "neighbours": {"La": "6 Pt (4 at 3.32 and 2 at 3.43 Å), 8 Al (4 at 3.35 and 4 at 3.36 Å) and 2 Ag at 3.43 Å", "Pt1": "4 Al at 2.57 Å, 4 Ag at 3.10 Å and 4 La at 3.43 Å [distorted cuboctahedron]", "Pt2": "5 Al (1 at 2.50 and 4 at 2.57 Å) and 4 La at 3.32 Å", "Ag": "4 Al at 2.57 Å, 4 Pt at 3.10 Å and 4 La at 3.43 Å [distorted cuboctahedron]", "Al1 and Al2": "4 Pt at 2.57 Å, 4 Al at 3.10 Å and 4 La at 3.36 Å", "Al3": "3 Pt (1 at 2.50 and 2 at 2.57 Å), 2 Ag at 2.57 Å and 4 La at 3.35 Å"}, "lowest_mixture_of_other_formulas": [{"formula": "La3Pt4Al4", "space_group": "Immm", "share_of_atoms": 0.435, "formation_energy_eV_per_atom": -1.185, "structure_is_from": "Alexandria"}, {"formula": "LaPt3Al5", "space_group": "Pnma", "share_of_atoms": 0.375, "formation_energy_eV_per_atom": -1.117, "structure_is_by_analogy": true}, {"formula": "La14Ag51", "space_group": "P-6", "share_of_atoms": 0.106, "formation_energy_eV_per_atom": -0.253, "structure_is_from": "the Materials Project"}, {"formula": "LaPtAgAl2", "space_group": "P4/nmm", "share_of_atoms": 0.084, "formation_energy_eV_per_atom": -0.832, "structure_is_by_analogy": true}], "energy_above_that_mixture_meV_per_atom": 22}, "notes_on_the_results": {"notes": ["No lower state came from starting with parallel or opposed spins."]}, "run_times": {"relaxation_and_ground_state": ["The learned potential PET-MAD, first guess at the structure, which DFT may not use (10 atoms): 13 s on 4 vCPUs (AMD EPYC).", "r²SCAN single point, 8 runs (10 atoms): from 10 s (192 k-points, light settings) to 36 s (192 k-points, spin-polarised, light settings) on 4 vCPUs (AMD EPYC), summing to 2.7 min.", "r²SCAN single point, 4 runs (20 atoms, spin-polarised, light settings): from 16 s (98 k-points) to 28 s (96 k-points) on 16 vCPUs (AMD EPYC), summing to 81 s.", "r²SCAN relaxation, 2 runs (10 atoms): 9 s (196 k-points, 6 steps) and 15 s (432 k-points, 5 steps) on 16 vCPUs (AMD EPYC).", "r²SCAN single point with band energies (10 atoms, 256 k-points, bands at 115 k-points): 12 s on 16 vCPUs (AMD EPYC).", "r²SCAN single point with density of states (10 atoms, 147 k-points, 1,176-point k-mesh for the density of states): 10 s on 16 vCPUs (AMD EPYC).", "r²SCAN+SOC single point with density of states (10 atoms, 147 k-points, 1,176-point k-mesh for the density of states): 35 s on 16 vCPUs (AMD EPYC).", "Together these used 55 vCPU-minutes."]}}